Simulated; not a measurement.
{"formula": "LuAg2Au2", "space_group": "I4/m", "property": "random alloy", "of": {"alloy": "Lu(Ag1-xAux)4", "x": 0.5}, "method": {"name": "r²SCAN on a special quasirandom cell of 60 atoms, at 0 K and without the entropy of mixing", "program": "The DFT code, and icet 4.0 for the arrangement", "known_error": "We have no test on such alloys, and in our tests on eight alloys of two metals, the mixing energy missed the measured or fitted one by 17 meV per atom on average, and by 48 in Cu–Au."}, "notes": ["Neither end member was found to have moments, and the cell was calculated without spin.", "The distances are means over each shared site's 12 nearest atoms.", "The formation energy is relative to hcp Lu (ferromagnetic in r²SCAN, unlike the real metal; the moments lower that metal by about 25 meV per Lu atom), fcc Au and fcc Ag."], "values": {"mixing_energy_meV_per_atom": -44.6, "interaction_parameter_eV_per_shared_site": -0.223, "formation_energy_eV_per_atom": -0.454, "density_g_per_cm3": 14.02, "volume_Å3_per_atom": 18.59, "volume_above_vegards_law_percent": 0.1, "mean_nearest_neighbour_distances_Å": {"Lu–Ag": 3.01, "Lu–Au": 2.95, "Ag–Ag": 2.95, "Ag–Au": 2.96, "Au–Au": 3.01}}, "structure": {"cell": {"a": 6.689, "c": 4.155}, "sites": [["Lu", "2a", 0, 0, 0], [{"Ag": 0.5, "Au": 0.5}, "8h", 0.1984, 0.4014, 0]], "relaxed_in": "r²SCAN", "starting_structure": "one between the relaxed LuAg4 and LuAu4, both begun in the structure of LuAg4, which is a measured one from the Crystallography Open Database"}, "ground_state": {"method": "r²SCAN", "program": "dft", "energy_above_hull_meV_per_atom": 96}, "notes_on_the_results": {"notes": ["Among measured and predicted phases the hull is of LuAu2 (I4/mmm) and Ag, and lies 141 meV per atom below the end members in this structure, from which the mixing energy is taken.", "The mixing energy takes the end members on the cell's own k-points, and would be −44.2 meV per atom with them on their usual meshes. In our tests on small cells of metals, the k-points left errors of up to 4 meV per atom in the mixing energy.", "The structure is the supercell's average, in LuAg4's symmetry, and the atoms lie up to 0.13 Å from its sites. A learned potential took the relaxation's first steps, and DFT finished it."]}, "run_times": {"this_property": ["r²SCAN single point, 7 runs: from 8 s (5 atoms, 96 k-points, spin-polarised) to 20 s (10 atoms, 180 k-points, spin-polarised, light settings) on 4 vCPUs (AMD EPYC), summing to 87 s.", "r²SCAN single point, 2 runs (10 atoms, 180 k-points, spin-polarised, light settings): 10 to 16 s each on 16 vCPUs (AMD EPYC).", "r²SCAN relaxation (5 atoms, 384 k-points, 6 steps): 17 s on 4 vCPUs (AMD EPYC).", "r²SCAN single point with band energies (5 atoms, 500 k-points, bands at 366 k-points): 26 s on 4 vCPUs (AMD EPYC).", "The learned potential PET-MAD, first guess at the structure, which DFT may not use (5 atoms): 10 s on 4 vCPUs (Intel Xeon).", "r²SCAN single point, 6 runs (5 atoms): from 7 s (360 k-points, light settings) to 19 s (1,215 k-points) on 4 vCPUs (Intel Xeon), summing to 68 s.", "r²SCAN single point, 3 runs: from 22 s (5 atoms, 1,152 k-points) to 5.3 min (60 atoms, 96 k-points) on 16 vCPUs, summing to 6.8 min.", "r²SCAN relaxation, 2 runs (5 atoms): 12 s (180 k-points, 5 steps) and 17 s (384 k-points, 6 steps) on 4 vCPUs (Intel Xeon).", "r²SCAN relaxation (60 atoms, 48 k-points, 4 steps): 5.3 min on 16 vCPUs (AMD EPYC).", "r²SCAN single point with band energies (5 atoms, 500 k-points, bands at 366 k-points): 24 s on 4 vCPUs (Intel Xeon).", "The learned potential PET-MAD, relaxations of the shaken end members, with the choice of their supercell (60 atoms): 19 s on 4 vCPUs (Intel Xeon).", "icet and the learned potential PET-MAD, search for a special quasirandom structure, and its relaxation to start DFT from (60 atoms): 33 s on 4 vCPUs (Intel Xeon).", "Together these used 3.7 vCPU-hours.", "Its runs, timed or not, include those on its pure end members."]}}